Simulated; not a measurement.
{"formula": "MnPd4Au", "space_group": "C2/m", "property": "magnetic ground state among collinear orders", "method": {"name": "r²SCAN", "program": "dft", "known_error": "On metals of V to Ni other than oxides and halides in our tests, it told rightly whether a magnet has a net moment or is an antiferromagnet in 82 of 96, made strong magnets' net moments 14% too large on average, and gave moments to 13 of 22 that have no magnetic order. Its competing phases and elements may have used any of our builds. Put on one zero, their energies agreed within 0.13 meV per atom in nine of ten, but about one magnetic run in fifty ended in another state."}, "notes": ["The moments are spins alone, and a site's is that within a sphere whose radius is about 0.4 of its atom's shortest bond.", "The values with spin–orbit coupling rest on a further run, with no atom moved and the spins started along c. All the others leave it out.", "Plain r²SCAN's moments in the antiferromagnetic metals that we tested were about right where the measured ones are large, but 1 to 2 μB too high where those are about 2 μB or less. Plain r²SCAN also gives moments, small or large, to many metals that have no magnetic order."], "caution": "Some of these results are doubtful; see the notes after them.", "structure": {"cell": {"a": 4.822, "b": 8.38, "c": 4.815, "beta": 108.98}, "sites": [["Mn", "2a", 0, 0, 0], ["Pd", "4g", 0, 0.3326, 0], ["Pd", "4h", 0, 0.1653, 0.5], ["Au", "2d", 0, 0.5, 0.5]], "relaxed_in": "r²SCAN", "starting_structure": "a calculated one from the Alexandria database"}, "values": {"magnetic_order": "antiferromagnetic", "kind_of_order_is_decided_in_this_method": true, "net_moment_μB_per_formula_unit": 0.0, "site_moments_μB": {"Mn": [4.27, -4.27]}, "with_spin_orbit": {"sizes_of_spin_moments_μB": {"Mn": 4.26}}, "without_it_on_the_same_k_points": {"sizes_of_spin_moments_μB": {"Mn": 4.27}}, "list_of_orders": [{"order": "the ground state's order (spins opposed in half of the Mn–Mn pairs at 4.81 Å and all at 4.85 Å)", "energy_meV_per_magnetic_atom": -35}, {"order": "spins opposed in half of the Mn–Mn pairs at 4.81 Å and none at 4.85 Å", "energy_meV_per_magnetic_atom": -31}, {"order": "spins opposed in 3/4 of the Mn–Mn pairs at 4.81 Å and half at 4.85 Å", "energy_meV_per_magnetic_atom": -30}, {"order": "spins opposed in half of the Mn–Mn pairs at 4.81 Å and half at 4.85 Å", "energy_meV_per_magnetic_atom": -30}, {"order": "spins opposed in all of the Mn–Mn pairs at 4.81 Å and half at 4.85 Å", "energy_meV_per_magnetic_atom": -24}, {"order": "parallel spins", "energy_meV_per_magnetic_atom": 0}]}, "ground_state": {"method": "r²SCAN", "program": "dft", "energy_above_hull_meV_per_atom": 8}, "notes_on_the_results": {"notes": ["By their coarse meshes of k-points, the list's energies can be several meV off.", "Spins are opposed in 3/4 of the Mn–Mn pairs at 4.83 Å and in all at 5.60 Å.", "This is the lowest state found from seven collinear starts. The list's distances and energies, per Mn, are from rougher runs with fewer k-points, on the structure relaxed from parallel spins. With the two compared states relaxed and with the full k-points, this state lies 38 meV per Mn below parallel spins. The list leaves out further states, from −20 up."]}}